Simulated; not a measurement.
{"material": "amorphous SiO₂/largely crystalline HfO₂ with an oxide layer of 50% Ba and 50% In, at 3.6×10¹⁴ cations/cm²", "family": "thinner and thicker dipole layers between amorphous silica and largely crystalline hafnia", "design": {"dopant": "Ba", "codopant": "In", "share": 50, "cations": 4}, "added_cations_1e14_per_cm2": {"Ba": 1.81, "In": 1.81}, "method": "Learned potentials made this structure. NEP89 quenched the two films, and PET-MAD relaxed them, and then, with every mass set to 25 u, melted the middle of the stack at 5000 K, held it at 3200 K for 4.5 ps, cooled it to 1400 K in 9 ps and then to 100 K, and relaxed it. r²SCAN at 500 eV (PAW, Γ point, dipole correction) then relaxed it for up to 12 steps, towards 0.12 eV/Å. Atoms tagged 0 stayed where the potentials put them, and those tagged 2 moved as one body. The undoped stacks' and crystalline oxides' values were calculated beforehand in the DFT code, with the same PAW files. A threshold shift is the vacuum step of a blank, which is the same stack with a layer of HfO₂, less this stack's. The blank's layer has as many cations as this one. What HSE06 adds to the blank is taken from a blank with eight. No cell was tested for whether bonds still join the silica to the hafnia.", "check_against_measurements": "At this dose the method failed its check. With La, Al and Y, mean shifts from the blank were 0.165 V off, where predicting no shift gives 0.166, though the three came out in the measured order. From the stack with no layer, which wasn't the check's zero, they were 0.05 V off. The measured values were interpolated or scaled from other doses, and the other elements and quantities are unchecked at this one. No measured shift was compared for Ba. No measured shift was compared for In.", "limits": "There is no silicon channel, gate metal or fixed charge, and the layer was put at the interface by hand. The potentials have no explicit long-range electrostatics. PET-MAD's energies favour large dipoles more than r²SCAN's do, so it probably exaggerates differences between layers. The slab's free faces can set its gap. The melt's height is fixed by an assumed volume for each oxide, which the added thickness mostly repeats.", "note": "This is one small glass. Its step scatters from glass to glass by 0.6 to 1.2 V, depending on the layer, so only the mean of many is a prediction. A state's shares are as the DFT code divides it among the atoms, and another division would give other shares.", "zero_of_the_shifts": "The blank only adds HfO₂ to HfO₂, which should shift nothing, yet its vacuum step lies 0.21 ± 0.05 V from that of the stack with no layer, for an unknown cause. So the zero of these shifts is unsure by about that much, and those from the blank were mostly more negative than the measured ones.", "threshold_shift_of_all_cells_V": {"mean": -0.468, "standard_error": 0.082, "cells": 128, "mean_from_the_stack_with_no_layer": -0.255}, "r2SCAN": {"vacuum_step_hafnia_less_silica_eV": -0.322, "slab_gap_eV": 3.634, "highest_filled_state_shares": {"O": 0.94, "Si": 0.03, "Hf": 0.01, "Ba": 0.02, "In": 0.0}, "lowest_empty_state_shares": {"O": 0.57, "Si": 0.05, "Hf": 0.13, "Ba": 0.02, "In": 0.23}, "threshold_shift_V": -1.598, "largest_force_left_eV_per_angstrom": 0.11, "dopants": {"Ba": {"effective_coordination_number": 4.38, "oxygen_bond_angstrom": 2.607, "share_of_its_oxygens_on_Si": 0.5, "share_of_its_oxygens_on_Hf": 0.6}, "In": {"effective_coordination_number": 4.82, "oxygen_bond_angstrom": 2.149, "share_of_its_oxygens_on_Si": 0.25, "share_of_its_oxygens_on_Hf": 0.75}}, "Si_O_Si_bridges": 44, "oxygens_on_one_Si": 8, "O_O_bonds": 0}, "structure_from_the_learned_potentials": {"cell_angstrom": [10.5, 10.5, 28.0], "elements": "O O O O O O O O Si O Si O O O Si O Si O O Si O Si O O Si Si Si O O O Si O O O Si O Si O O O Si O O O O O O O O Si Si Si Si O Si O O O O Si O O Si O Si O Si O O O Si Si Hf O O Hf Hf O O O O Hf O O O O O Hf O Hf O O O O Hf O O Hf O Hf O Hf O O O O O O Hf O O O O Hf Hf Hf O Hf O O Hf O O O Hf O Hf O O O Hf Hf O O Hf O Hf O O O Hf O Hf O O Ba O Ba O O In In O", "tags": "001010101101101100101000000111100101010101101000101000101111001110101011212122221212212111121121211212122211222212112122112122122122112111121211111111111", "positions_angstrom": [[5.346, 7.885, 5.52], [6.791, 5.822, 5.92], [7.862, 9.139, 12.125], [0.037, 2.566, 6.736], [1.743, 6.33, 13.531], [3.437, 4.273, 8.154], [0.355, 7.339, 11.568], [1.665, 0.792, 5.767], [3.97, 9.393, 11.262], [7.6, 2.189, 10.16], [1.586, 2.216, 6.53], [7.233, 4.708, 9.975], [9.084, 0.09, 9.921], [2.336, 8.826, 7.266], [7.661, 0.726, 9.54], [1.802, 3.646, 9.956], [7.77, 0.373, 6.368], [4.191, 5.452, 5.896], [9.508, 6.415, 13.689], [1.474, 7.513, 7.742], [5.595, 3.003, 11.67], [8.383, 5.905, 6.19], [7.542, 0.557, 7.964], [5.347, 9.317, 7.716], [9.937, 8.491, 5.98], [5.214, 8.133, 8.831], [2.143, 9.734, 5.905], [0.246, 4.557, 12.111], [5.278, 8.762, 12.027], [4.049, 8.791, 9.748], [10.372, 0.417, 10.83], [5.153, 6.782, 7.915], [8.458, 3.424, 8.055], [3.181, 2.762, 12.644], [2.932, 2.97, 8.969], [4.03, 0.469, 11.649], [5.375, 6.476, 6.318], [8.276, 1.197, 13.279], [8.534, 5.994, 7.815], [2.597, 8.659, 11.734], [9.028, 3.075, 6.557], [10.194, 10.305, 12.319], [9.905, 4.639, 9.741], [8.937, 9.77, 6.069], [0.965, 9.849, 10.223], [9.098, 7.178, 5.443], [3.725, 9.862, 5.464], [1.899, 6.135, 6.963], [6.475, 10.435, 10.314], [8.52, 4.809, 8.925], [6.63, 9.038, 11.122], [2.922, 4.879, 6.724], [5.168, 9.394, 6.087], [10.449, 7.977, 7.434], [8.752, 10.165, 13.105], [0.84, 8.941, 5.201], [6.486, 7.93, 9.897], [10.486, 2.086, 10.827], [6.844, 7.168, 14.756], [0.372, 3.717, 10.674], [6.382, 10.398, 5.654], [2.355, 1.893, 7.916], [1.333, 8.3, 10.7], [3.976, 2.291, 9.943], [7.07, 3.412, 11.033], [8.192, 1.866, 5.86], [4.184, 2.12, 11.555], [2.261, 3.598, 5.932], [1.66, 7.427, 9.356], [8.988, 4.465, 5.705], [2.176, 2.404, 14.017], [0.33, 6.181, 12.787], [3.998, 2.347, 22.374], [8.95, 0.896, 17.748], [2.709, 4.1, 22.744], [8.723, 7.599, 15.252], [1.332, 4.099, 21.274], [0.21, 9.349, 20.978], [7.99, 5.842, 20.784], [7.984, 9.344, 20.783], [1.107, 2.16, 17.224], [3.994, 9.347, 22.375], [7.932, 3.857, 12.309], [5.463, 5.848, 20.977], [5.148, 7.597, 22.795], [3.795, 3.759, 18.1], [2.736, 9.347, 20.792], [5.45, 4.236, 17.03], [1.561, 5.71, 16.979], [2.809, 5.621, 18.672], [9.138, 3.967, 18.194], [7.954, 7.596, 22.736], [6.831, 0.575, 19.168], [4.06, 7.352, 15.175], [1.331, 7.6, 21.276], [8.911, 9.415, 14.482], [2.703, 0.597, 22.746], [3.238, 9.508, 18.643], [1.914, 7.507, 19.041], [4.0, 5.847, 22.372], [0.291, 8.033, 15.575], [6.583, 4.098, 21.269], [3.841, 0.84, 18.546], [10.395, 7.6, 22.799], [5.15, 4.098, 22.797], [2.706, 7.6, 22.748], [6.589, 2.643, 16.977], [1.52, 4.103, 19.21], [9.243, 9.347, 22.367], [2.74, 5.851, 20.791], [0.212, 2.349, 20.978], [5.459, 9.349, 20.979], [6.794, 5.763, 17.004], [9.245, 2.348, 22.368], [9.354, 2.895, 13.476], [0.323, 0.325, 17.579], [5.146, 0.598, 22.799], [2.565, 2.321, 18.675], [7.953, 0.6, 22.732], [10.393, 0.598, 22.796], [0.539, 7.608, 17.416], [9.853, 9.052, 18.278], [7.956, 4.1, 22.745], [7.138, 7.572, 19.158], [6.576, 0.599, 21.267], [7.987, 2.356, 20.784], [7.832, 9.415, 18.511], [0.215, 5.85, 20.983], [10.397, 4.096, 22.798], [1.335, 0.557, 19.219], [1.33, 0.599, 21.274], [9.244, 5.846, 22.37], [6.687, 4.163, 19.138], [7.398, 8.669, 16.73], [6.579, 7.599, 21.266], [4.783, 4.602, 15.22], [5.601, 7.462, 16.491], [4.767, 8.808, 17.744], [1.819, 9.432, 17.167], [2.738, 2.345, 20.792], [8.006, 5.71, 18.582], [5.46, 2.349, 20.979], [7.747, 2.368, 18.497], [9.316, 6.573, 17.204], [9.331, 3.644, 15.203], [2.288, 9.192, 14.415], [4.41, 6.146, 17.673], [5.868, 5.728, 13.171], [2.72, 1.093, 14.701], [0.668, 2.168, 13.431], [2.884, 5.588, 15.123], [0.184, 3.988, 16.676], [1.975, 3.721, 15.002]]}, "structure_after_r2SCAN": {"cell_angstrom": [10.5, 10.5, 28.0], "elements": "O O O O O O O O Si O Si O O O Si O Si O O Si O Si O O Si Si Si O O O Si O O O Si O Si O O O Si O O O O O O O O Si Si Si Si O Si O O O O Si O O Si O Si O Si O O O Si Si Hf O O Hf Hf O O O O Hf O O O O O Hf O Hf O O O O Hf O O Hf O Hf O Hf O O O O O O Hf O O O O Hf Hf Hf O Hf O O Hf O O O Hf O Hf O O O Hf Hf O O Hf O Hf O O O Hf O Hf O O Ba O Ba O O In In O", "tags": "001010101101101100101000000111100101010101101000101000101111001110101011212122221212212111121121211212122211222212112122112122122122112111121211111111111", "positions_angstrom": [[5.346, 7.885, 5.52], [6.791, 5.822, 5.92], [7.887, 8.992, 12.107], [0.037, 2.566, 6.736], [2.053, 5.962, 13.469], [3.437, 4.273, 8.154], [0.54, 7.11, 11.611], [1.665, 0.792, 5.767], [3.976, 9.344, 11.237], [7.729, 2.125, 10.145], [1.586, 2.216, 6.53], [7.263, 4.655, 10.006], [9.131, -0.036, 9.85], [2.336, 8.826, 7.266], [7.721, 0.659, 9.537], [1.793, 3.6, 9.928], [7.77, 0.373, 6.368], [4.191, 5.452, 5.896], [9.826, 6.101, 13.736], [1.474, 7.513, 7.742], [5.696, 2.883, 11.638], [8.383, 5.905, 6.19], [7.542, 0.557, 7.964], [5.347, 9.317, 7.716], [9.937, 8.491, 5.98], [5.214, 8.133, 8.831], [2.143, 9.734, 5.905], [0.361, 4.335, 12.099], [5.285, 8.733, 12.011], [4.028, 8.736, 9.732], [10.412, 0.272, 10.78], [5.153, 6.782, 7.915], [8.458, 3.424, 8.055], [3.268, 2.644, 12.605], [2.932, 2.97, 8.969], [4.054, 0.42, 11.515], [5.375, 6.476, 6.318], [8.382, 0.975, 13.346], [8.534, 5.994, 7.815], [2.639, 8.581, 11.749], [9.028, 3.075, 6.557], [10.224, 10.121, 12.24], [9.895, 4.571, 9.76], [8.937, 9.77, 6.069], [1.006, 9.698, 10.19], [9.098, 7.178, 5.443], [3.725, 9.862, 5.464], [1.899, 6.135, 6.963], [6.531, 10.405, 10.338], [8.52, 4.809, 8.925], [6.649, 8.99, 11.121], [2.922, 4.879, 6.724], [5.168, 9.394, 6.087], [10.449, 7.977, 7.434], [8.841, 9.949, 13.103], [0.84, 8.941, 5.201], [6.488, 7.916, 9.873], [10.524, 1.948, 10.765], [7.176, 6.746, 14.717], [0.367, 3.587, 10.634], [6.382, 10.398, 5.654], [2.355, 1.893, 7.916], [1.39, 8.169, 10.723], [4.031, 2.329, 9.904], [7.172, 3.319, 11.034], [8.192, 1.866, 5.86], [4.267, 2.052, 11.493], [2.261, 3.598, 5.932], [1.686, 7.342, 9.34], [8.988, 4.465, 5.705], [2.31, 2.057, 13.906], [0.596, 5.906, 12.784], [4.478, 1.768, 22.307], [9.369, 0.325, 17.661], [3.189, 3.522, 22.677], [9.04, 7.277, 15.234], [1.812, 3.52, 21.207], [0.69, 8.771, 20.911], [8.47, 5.264, 20.717], [8.464, 8.766, 20.716], [1.516, 1.597, 17.143], [4.474, 8.768, 22.308], [8.055, 3.693, 12.313], [5.943, 5.27, 20.91], [5.628, 7.019, 22.728], [4.193, 3.202, 17.969], [3.216, 8.769, 20.725], [5.847, 3.681, 16.898], [1.977, 5.242, 16.912], [3.234, 5.07, 18.604], [9.553, 3.393, 18.138], [8.434, 7.017, 22.669], [7.274, 0.012, 19.104], [4.447, 6.814, 15.102], [1.811, 7.022, 21.209], [9.079, 9.074, 14.392], [3.183, 0.019, 22.679], [3.657, 8.978, 18.605], [2.327, 6.95, 18.989], [4.48, 5.268, 22.305], [0.554, 7.821, 15.612], [7.063, 3.52, 21.202], [4.279, 0.299, 18.464], [10.875, 7.021, 22.732], [5.63, 3.519, 22.73], [3.186, 7.022, 22.681], [6.988, 2.082, 16.869], [1.962, 3.548, 19.131], [9.723, 8.768, 22.3], [3.22, 5.272, 20.724], [0.692, 1.771, 20.911], [5.939, 8.771, 20.912], [7.212, 5.202, 16.911], [9.725, 1.77, 22.301], [9.49, 2.669, 13.464], [0.74, -0.24, 17.491], [5.626, 0.02, 22.732], [2.986, 1.759, 18.595], [8.433, 0.022, 22.665], [10.873, 0.02, 22.729], [0.944, 7.094, 17.369], [10.31, 8.519, 18.31], [8.436, 3.522, 22.678], [7.557, 7.0, 19.091], [7.056, 0.021, 21.2], [8.467, 1.778, 20.717], [8.306, 8.865, 18.508], [0.695, 5.272, 20.916], [10.877, 3.518, 22.731], [1.772, -0.002, 19.14], [1.81, 0.02, 21.207], [9.724, 5.268, 22.303], [7.115, 3.586, 19.058], [7.798, 8.143, 16.735], [7.059, 7.02, 21.199], [5.102, 4.099, 15.124], [6.0, 6.915, 16.471], [5.144, 8.258, 17.666], [2.28, 8.885, 17.12], [3.218, 1.767, 20.725], [8.412, 5.142, 18.501], [5.94, 1.771, 20.912], [8.139, 1.798, 18.395], [9.749, 6.048, 17.183], [9.597, 3.319, 15.211], [2.754, 8.739, 14.484], [4.842, 5.578, 17.608], [5.974, 5.562, 13.103], [2.9, 0.697, 14.437], [0.787, 1.902, 13.351], [3.205, 5.093, 15.055], [0.571, 3.456, 16.636], [2.177, 3.296, 14.998]]}, "run_times": ["melt and quench of 2 cells with the learned potential PET-MAD, 64 runs (153 atoms): 2,117 to 4,718 s each on 4 vCPUs (AMD EPYC, Intel Xeon).", "r²SCAN relaxation, 128 runs (153 atoms): 93 to 873 s each on 16 vCPUs (AMD EPYC, Intel Xeon).", "HSE06 single point, 4 runs (153 atoms): 339 to 853 s each on 16 vCPUs (AMD EPYC, Intel Xeon)."]}